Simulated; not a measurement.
{"formula": "Y2Mg2Ag", "space_group": "I4/mmm", "property": "optical response and colour of a metal", "method": {"name": "r²SCAN", "program": "dft", "known_error": "In our tests on 21 metals, its reflectance near 633 nm missed the measured one by 4 percentage points in the median, but by 19 to 28 in copper, TiN and AuAl₂, and in an earlier test by 38 in VN."}, "notes": ["The spectrum is that of independent particles, without local fields or spin–orbit coupling. The free electrons' damping isn't calculated, but taken as 0.1 eV. The transitions between bands are smeared by 0.1 eV, and their lifetimes, which would smooth peaks and dips, are left out.", "A reflectance is a flat surface's at normal incidence, and the colour is that of its mirror reflection in daylight. They and ε are means over polarisations. The film is free-standing and has that mean ε, and the sunlight is AM1.5G. The sphere is far smaller than the wavelength, and a value for a range is a mean over photon energy.", "r²SCAN puts the filled d bands of Ag too high, so any transitions from them begin too low, in a true metal by some tenths of an eV.", "The lowest plasmon is taken as the first energy at which ε₁ rises through zero with an ε₂ under 2, or under 5 if that zero is sharp. The strongest peak of energy loss can lie far higher. Over 8 eV ε₁ often grazes zero, so the plasmon can be many eV wide, and another zero could have counted. Its energy hasn't been tested against measurement."], "structure": {"cell": {"a": 3.613, "c": 19.429}, "sites": [["Y", "4e", 0, 0, 0.4084], ["Mg", "4e", 0, 0, 0.2068], ["Ag", "2a", 0, 0, 0]], "relaxed_in": "r²SCAN", "starting_structure": "a calculated one from the Alexandria database"}, "values": {"unscreened_plasma_energy_of_free_electrons_eV": 3.9, "least_unscreened_plasma_energy_over_polarisations_eV": 3.15, "polarisation_of_plasmon_and_onset": "across c", "lowest_plasmon_eV": 11.46, "interband_onset_eV": null, "reflectance_percent": {"450 nm": 54, "550 nm": 64, "633 nm": 62, "650 nm": 63}, "permittivity_at_633_nm": {"ε1": -8.0, "ε2": 17}, "interband_ε2": {"0.5 eV": 56, "0.75 eV": 48, "1 eV": 40, "1.25 eV": 19, "1.5 eV": 21, "2 eV": 16, "3 eV": 5.8, "5 eV": 4.2}, "plasmonic_quality_−ε1/ε2_at_633_nm": 0.47, "colour_CIELAB": {"L*": 84, "a*": -5, "b*": 8, "C*": 10}, "sunlight_absorbed_by_an_opaque_piece_percent": 37, "daylight_through_a_10_nm_film_percent": 30, "width_of_hyperbolic_range_eV": 0.0, "absorption_of_a_small_sphere_in_water_um2_per_um3": {"400 to 700 nm": 28, "700 to 1350 nm": 5.7}, "mean_interband_ε2_from_800_to_2500_nm": 35}, "ground_state": {"method": "r²SCAN", "program": "dft", "energy_above_hull_meV_per_atom": 48, "magnetic_order": "none"}, "notes_on_the_results": {"notes": ["The free electrons' plasma energy is 3.90 eV (4.2 across c and 3.2 along c). The plasmon is given for light polarised across c, where the crystal conducts best. With the transitions between bands, the lowest plasmon lies at 11.46 eV, where that polarisation's ε₁ rises through zero and ε₂, with the free electrons' part, is 0.33.", "Up to 8 eV, the mean ε₂ of the transitions between bands has a local peak of 8.0 at 3.7 eV. For light polarised across c, the ε₂ of the transitions between bands is already over 1 at 0.3 eV, the lowest energy that is looked at, so no onset is given. A clear window, in which it stays under 1 just above the plasmon, is looked for only where the plasmon lies under 5 eV.", "Between 0.5 and 5 eV, a small sphere of it in water absorbs with its most prominent peak at 3.00 eV, where its cross-section for each volume is 51 μm² per μm³ and ε is −3.3 + 6.0i for the polarisation that absorbs most. By 5 eV that cross-section has risen further, to 103. The sphere's plasmon needs ε₁ near −3.5 and a small ε₂.", "From 3.11 eV to 3.77 eV, ε₁ is negative for one polarisation and positive for another. But to count as hyperbolic it has to be larger in size than ε₂ in both, and no such range is 0.05 eV wide. Within that stretch it comes nearest at 3.58 eV, where ε is −2.7 + 7.9i across c and 2.6 + 7.5i along c."]}, "run_times": {"this_property": ["r²SCAN single point with independent-particle optics (5 atoms, 576 k-points, 78 bands, k·p interpolation between the k-points): 26 s on 4 vCPUs (AMD EPYC)."]}}